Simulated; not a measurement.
{"formula": "MnN", "space_group": "Pmmn", "property": "orbital make-up of the electronic states", "method": {"name": "r²SCAN, with Löwdin's projections of the states", "program": "our DFT code", "known_error": "In our tests on 61 crystals, our DFT code and VASP agreed within 0.05 eV on a centre and 1 point on a share nine times in ten, but another choice of orbitals often changes a share by 10 to 60% of itself, and typically moves a centre by 0.1 eV, or by 0.3 for an early metal's d and 0.7 for a metal's p."}, "notes": ["Our DFT code projects the states on free atoms' orbitals, made orthogonal by Löwdin's method, and our own script averages over energy, so counts and shares are approximate.", "A shell's centre is the mean energy of the middle 80% of its filled states, over all its element's atoms, and its marks are the means around their 10% and 90% points. Its count includes its share of the bonds, so a formally empty shell has one too.", "What a shell has below the lowest energy that is counted, as in the 2s bands of N, O and F, is left out, so its count can be short.", "Energies are from the Fermi level, and states are counted down to −12 eV. A shell may have gaps between its marks, so its centre is a mean and needn't be a level. Weight in a distant band can pull a mark far out, and the centre too.", "Densities of states are of both spins, and are converged to about 5%, except beside narrow peaks and in dips. Those at the Fermi level are averaged over about 0.1 eV, so beside a steep edge they take in its tail.", "The rest of the states lies in shells that aren't named, such as most elements' outer s, or in no orbital, as between the atoms. Most metals' empty p shells aren't projected on, so their neighbours' counts and shares take in part of that weight.", "The remaining notes are on the crystal's structure and ground state.", "r²SCAN can give a metal moments that are too large, or that the real one lacks, and can choose the wrong order.", "r²SCAN's large moments on Mn made several metals' volumes over 5% too large in our tests."], "structure": {"origin_choice": 2, "cell": {"a": 3.477, "b": 9.763, "c": 4.124}, "sites": [["Mn", "2a", 0.25, 0.25, 0.0559], ["Mn", "4e", 0.25, 0.6, 0.4684], ["N", "2b", 0.25, 0.75, 0.1924], ["N", "4e", 0.25, 0.0878, 0.3491]], "relaxed_in": "r²SCAN", "starting_structure": "a calculated one from the Alexandria database"}, "values": {"filled_shells": {"Mn 3d": {"electrons_per_atom": 5.2, "centre_eV": -3.22, "lower_mark_eV": -6.0, "upper_mark_eV": -0.9}, "N 2p": {"electrons_per_atom": 4.3, "centre_eV": -4.69, "lower_mark_eV": -6.4, "upper_mark_eV": -1.5}}, "states_at_the_fermi_level_per_eV_per_atom": 0.35, "mean_states_per_eV_per_atom_in_ranges_from_the_fermi_level": {"−1.5 to 0 eV": 0.53, "−0.3 to 0 eV": 0.36, "0 to 0.3 eV": 0.34, "0 to 1.5 eV": 0.41}, "shares_at_the_fermi_level_percent": {"Mn 3d": 66, "N 2p": 30, "the rest": 5}, "states_at_the_fermi_level_per_eV_per_atom_of_its_element": {"Mn 3d": 0.46, "N 2p": 0.21}}, "ground_state": {"method": "r²SCAN", "program": "our DFT code", "energy_above_hull_meV_per_atom": 174, "magnetic_order": "antiferromagnetic"}, "notes_on_the_results": {"notes": ["Within 1.5 eV of the Fermi level the density of states, per eV and atom and averaged over about 0.1 eV, is highest (0.76) at the upper end of that range. Within 1.5 eV of the Fermi level it is lowest (0.17) at +0.55 eV.", "The remaining notes are on the crystal's structure and ground state.", "The crystal lies 174 meV per atom above another structure of this formula, one from the Materials Project in space group Fm-3m."]}, "run_times": {"this_property": ["Our DFT code, r²SCAN single point with density of states (12 atoms, 360 k-points, 2,128-point k-mesh for the density of states, spin-polarised): 1.7 min on 16 vCPUs (AMD EPYC)."]}}